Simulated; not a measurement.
{"formula": "Sr2Cu2S3", "space_group": "C2/m", "property": "Bader charges", "method": {"name": "r²SCAN, with Bader's analysis of the density", "program": "our DFT code", "known_error": "In our tests on over 100 crystals, our DFT code's and VASP's mean charges of an element differed by 0.01 e in the median, and by about 0.3 e at most, in perchlorates, where our DFT code's match a calculation with all the electrons."}, "notes": ["Sites are numbered by element in the order of the structure's list, and are given only where an element's atoms differ by 0.05 e or more.", "A Bader charge is not an oxidation state: in a salt it's usually smaller, and in an alloy it also counts how the atoms share the space.", "Our own script averages the atoms' charges, and gives any maximum of the density on a bond between two like atoms of a non-metal or metalloid to those atoms.", "The remaining notes are on the crystal's structure and ground state.", "r²SCAN puts Cu's and Ag's filled d levels too high, so such a compound's gap is typically 0.6 to 1.1 eV too narrow, and can close."], "structure": {"cell": {"a": 13.394, "b": 4.05, "c": 6.019, "beta": 105.86}, "sites": [["Sr", "4i", 0.3439, 0, 0.7997], ["Cu", "4i", 0.0948, 0, 0.7292], ["S", "2a", 0, 0, 0], ["S", "4i", 0.3328, 0, 0.3038]], "relaxed_in": "r²SCAN", "starting_structure": "a calculated one from the Alexandria database"}, "values": {"mean_charges_e": {"Sr": 1.52, "Cu": 0.38, "S": -1.27}, "charges_of_unlike_sites_e": {"S1": -1.3, "S2": -1.25}, "mean_basin_volumes_Å3": {"Sr": 18.4, "Cu": 16.7, "S": 28.9}}, "ground_state": {"method": "r²SCAN", "program": "our DFT code", "energy_above_hull_meV_per_atom": 64, "magnetic_order": "none"}, "run_times": {"this_property": ["Our DFT code, r²SCAN single point with Bader charges (7 atoms, 240 k-points): 12 s on 4 vCPUs (AMD EPYC)."]}}